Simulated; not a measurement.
{"series": "β-Hydride elimination from X in WX6, in the gas", "what_changes": "the ligand X", "about": "These values are gathered from the members' own records, and the series may have further members that aren't given here. A pair of members is compared in the methods that have both. The methods disagree on it if two put it in opposite orders, each by more than any stated margin, and it's otherwise too close to tell if one is within that margin. Signs are counted likewise. A percentage is null where the mean size is within the margin. Agreement between methods doesn't show that they're right.", "quantities": [{"quantity": "the reaction's enthalpy at 298 K, in kJ/mol", "methods_and_checks": ["Single points, in Gaussian bases, on PBE0-D3(BJ) structures, with shared vibrational and spin–orbit terms. CCSD(T) is in a triple-zeta basis, with MP2's correction to quadruple zeta. A member may never have been made. The check that follows covers only the members that are marked as within it. On 16 measured enthalpies of reductive elimination (of H2, CH4, SiH4 or a halogen, mostly from groups 13 and 14), ωB97M-V is off by a mean of 11 kJ/mol (3.7%), and passes the marks that were set beforehand."], "members": [{"member": "WEt6 (X = Et)", "ωB97M-V": 66.5, "PBE0-D3(BJ)": 71.7, "r²SCAN-D4": 67.7, "ωB97M(2)": 70.9, "CCSD(T)": 65.5}, {"member": "W(NMe2)6 (X = NMe2, dimethylamido)", "ωB97M-V": 162.8, "PBE0-D3(BJ)": 179.5, "r²SCAN-D4": 177.2, "ωB97M(2)": 183.2}, {"member": "W(NEtMe)6 (X = NEtMe, ethylmethylamido)", "ωB97M-V": 108.2, "PBE0-D3(BJ)": 120.8, "r²SCAN-D4": 118.6, "ωB97M(2)": 128.8}, {"member": "W(NEt2)6 (X = NEt2, diethylamido)", "ωB97M-V": 84.3, "PBE0-D3(BJ)": 99.1, "r²SCAN-D4": 95.7, "ωB97M(2)": 102.5}, {"member": "W(OMe)6 (X = OMe, methoxo)", "ωB97M-V": 184.8, "PBE0-D3(BJ)": 192.1, "r²SCAN-D4": 201.4, "ωB97M(2)": 186.5, "CCSD(T)": 187.3}, {"member": "W(OEt)6 (X = OEt, ethoxo)", "ωB97M-V": 157.4, "PBE0-D3(BJ)": 160.4, "r²SCAN-D4": 166.7, "ωB97M(2)": 159.4}, {"member": "W(OiPr)6 (X = OiPr, isopropoxo)", "ωB97M-V": 160.7, "PBE0-D3(BJ)": 153.5, "r²SCAN-D4": 163.0, "ωB97M(2)": 162.7}], "agreement": {"margin": 4.0, "all methods": {"on_each_member's_sign": {"agree": 7, "disagree": 0}, "on_each_pair's_order": {"agree": 18, "disagree": 0, "too_close_to_tell": 3}}, "PBE0-D3(BJ) against ωB97M-V": {"on_each_member's_sign": {"agree": 7, "disagree": 0}, "on_each_pair's_order": {"agree": 19, "disagree": 0, "too_close_to_tell": 2}, "mean_difference": 7.49, "mean_absolute_difference_as_percent_of_the_mean_size": 7.2, "mean_absolute_difference_in_changes_between_members_as_percent_of_their_mean_size": 18.2}, "r²SCAN-D4 against ωB97M-V": {"on_each_member's_sign": {"agree": 7, "disagree": 0}, "on_each_pair's_order": {"agree": 19, "disagree": 0, "too_close_to_tell": 2}, "mean_difference": 9.37, "mean_absolute_difference_as_percent_of_the_mean_size": 7.1, "mean_absolute_difference_in_changes_between_members_as_percent_of_their_mean_size": 12.8}, "ωB97M(2) against ωB97M-V": {"on_each_member's_sign": {"agree": 7, "disagree": 0}, "on_each_pair's_order": {"agree": 18, "disagree": 0, "too_close_to_tell": 3}, "mean_difference": 9.9, "mean_absolute_difference_as_percent_of_the_mean_size": 7.5, "mean_absolute_difference_in_changes_between_members_as_percent_of_their_mean_size": 19.4}, "CCSD(T) against ωB97M-V": {"on_each_member's_sign": {"agree": 2, "disagree": 0}, "on_each_pair's_order": {"agree": 1, "disagree": 0}, "mean_difference": 0.75, "mean_absolute_difference_as_percent_of_the_mean_size": 1.4, "mean_absolute_difference_in_changes_between_members_as_percent_of_their_mean_size": 3.0}}}, {"quantity": "the saddle point's enthalpy over the separate reactants at 298 K, in kJ/mol", "methods_and_checks": ["Single points, in Gaussian bases, on PBE0-D3(BJ) structures, with shared vibrational and spin–orbit terms. CCSD(T) is in a triple-zeta basis, with MP2's correction to quadruple zeta. A member may never have been made. The check that follows covers only the members that are marked as within it. A check on 9 measured activation energies (of β-hydride elimination from alkyls of B, Al and Ga, and of the decay of SiH4, Si2H6 and GeH4) missed its marks, as only 5 gave a saddle in PBE0. With ωB97M-V added for such saddles, 9 of the same cases give one, and ωB97M-V is off by a mean of 10 kJ/mol (6.3%), and most on Si2H6, whose saddle lies under its products. Its changes between like molecules are 83% off, and too few are clear for a verdict."], "members": [{"member": "W(NMe2)6 (X = NMe2, dimethylamido)", "ωB97M-V": 259.1, "PBE0-D3(BJ)": 247.9, "r²SCAN-D4": 237.6, "ωB97M(2)": 264.1}, {"member": "W(NEtMe)6 (X = NEtMe, ethylmethylamido)", "ωB97M-V": 258.4, "PBE0-D3(BJ)": 241.4, "r²SCAN-D4": 224.9, "ωB97M(2)": 253.4}, {"member": "W(NEt2)6 (X = NEt2, diethylamido)", "ωB97M-V": 243.0, "PBE0-D3(BJ)": 225.9, "r²SCAN-D4": 208.5, "ωB97M(2)": 235.2}, {"member": "W(OMe)6 (X = OMe, methoxo)", "ωB97M-V": 235.0, "PBE0-D3(BJ)": 229.4, "r²SCAN-D4": 227.9, "ωB97M(2)": 235.4, "CCSD(T)": 238.8}, {"member": "W(OEt)6 (X = OEt, ethoxo)", "ωB97M-V": 222.1, "PBE0-D3(BJ)": 215.8, "r²SCAN-D4": 211.5, "ωB97M(2)": 221.7}, {"member": "W(OiPr)6 (X = OiPr, isopropoxo)", "ωB97M-V": 215.3, "PBE0-D3(BJ)": 213.2, "r²SCAN-D4": 210.6, "ωB97M(2)": 216.4}], "agreement": {"margin": 4.0, "all methods": {"on_each_member's_sign": {"agree": 6, "disagree": 0}, "on_each_pair's_order": {"agree": 9, "disagree": 1, "too_close_to_tell": 5}}, "PBE0-D3(BJ) against ωB97M-V": {"on_each_member's_sign": {"agree": 6, "disagree": 0}, "on_each_pair's_order": {"agree": 12, "disagree": 0, "too_close_to_tell": 3}, "mean_difference": -9.88, "mean_absolute_difference_as_percent_of_the_mean_size": 4.1, "mean_absolute_difference_in_changes_between_members_as_percent_of_their_mean_size": 34.0}, "r²SCAN-D4 against ωB97M-V": {"on_each_member's_sign": {"agree": 6, "disagree": 0}, "on_each_pair's_order": {"agree": 9, "disagree": 1, "too_close_to_tell": 5}, "mean_difference": -18.7, "mean_absolute_difference_as_percent_of_the_mean_size": 7.8, "mean_absolute_difference_in_changes_between_members_as_percent_of_their_mean_size": 71.2}, "ωB97M(2) against ωB97M-V": {"on_each_member's_sign": {"agree": 6, "disagree": 0}, "on_each_pair's_order": {"agree": 13, "disagree": 0, "too_close_to_tell": 2}, "mean_difference": -1.12, "mean_absolute_difference_as_percent_of_the_mean_size": 1.4, "mean_absolute_difference_in_changes_between_members_as_percent_of_their_mean_size": 24.7}}}]}